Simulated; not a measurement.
{"formula": "Fe2P", "space_group": "P-62m", "property": "the elastic constants, and the bulk, shear and Young's moduli", "method": {"name": "small strains, starting from the crystal as relaxed in PBE", "program": "our DFT code", "run_in": "PBE", "as_run": ["Our DFT code strained the relaxed crystal, in PBE."], "in_general": "The cell is strained slightly along each independent direction, its atoms are relaxed, and the elastic constants are read from the stresses, in the ground state's own method and magnetic order. The moduli are Hill's means for a dense polycrystal at 0 K. They say how a perfect crystal gives at first, and nothing of when it yields or breaks. Our DFT code, VASP or ABINIT gives the forces and stresses, and our own scripts fit the constants to them. Outside our DFT code they also relax the atoms, and they correct VASP's stress for its cutoff."}, "notes": ["Our DFT code strained the relaxed crystal, in PBE."], "structure": {"cell": {"a": 5.8, "c": 3.43}, "sites": [["Fe", "3f", 0.4094, 0, 0], ["Fe", "3g", 0.7428, 0, 0.5], ["P", "1a", 0, 0, 0], ["P", "2d", "1/3", "2/3", 0.5]], "relaxed_in": "PBE", "starting_structure": "a measured one from the Crystallography Open Database"}, "values": {"bulk_modulus_in_GPa": 219, "shear_modulus_in_GPa": 93, "Young's_modulus_in_GPa": 245}, "notes_on_the_results": {"notes": ["Elastic constants in GPa (atoms relaxed under strains of about 2%, x along a and y in the plane of a and b): C₁₁ = 339, C₁₂ = 143, C₁₃ = 174, C₃₃ = 307, C₄₄ = 105.", "A polycrystal, by Hill's mean: bulk modulus 219 GPa, shear modulus 93.2 GPa, Young's modulus 245 GPa, Poisson's ratio 0.31."]}, "run_times": {"this_calculation": ["Our DFT code, PBE relaxation in a fixed cell for the elastic constants, 5 runs (9 atoms, 2,880 k-points, spin-polarised): from 91 s (3 steps) to 10 min (5 steps) on 16 vCPUs, summing to 22 min."]}}